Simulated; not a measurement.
{"formula": "K2(H6TeO6)(SeO4)", "space_group": "C2/c", "property": "surface energy and band edges", "of": {"face": "(1 0 -1)", "termination": "K, with H at 0.10 Å beneath it as cut"}, "method": {"name": "r²SCAN on a slab, with HSE06 for the band edges that are marked so", "program": "dft", "known_error": "In our tests on ten faces, ionisation energies were on average 0.4 eV off in HSE06 and 0.8 in r²SCAN, and up to 1.1 and 1.7 too low (MgO), and seven faces' affinities 0.3 and 0.4 eV off on average, and up to 0.9 and 1.2; the surface energy is untested."}, "notes": ["The band edges are the crystal's own, and leave out the face's states in the gap.", "The cut breaks 16.2 K–O (2.80 to 3.19 Å) bonds per nm², besides 4.1 H···O (1.81 Å) hydrogen bonds, for the two new faces together.", "The slab is bare and stoichiometric. A learned potential (PET-OMat) chose its cut and starting positions, from which r²SCAN relaxed it, with its middle held. A reconstruction may have been missed.", "The values leave out spin–orbit coupling.", "The remaining notes are on the crystal's structure and ground state.", "The gap in r²SCAN is typically 20 to 30% too narrow, by our tests."], "caution": "Some of these results are doubtful; see the notes after them.", "structure": {"cell": {"a": 11.575, "b": 6.424, "c": 13.758, "beta": 106}, "sites": [["K", "8f", 0.1512, 0.196, 0.6395], ["H", "8f", 0.0952, 0.4823, 0.4326], ["H", "8f", 0.1059, 0.0152, 0.8926], ["H", "8f", 0.1616, 0.3007, 0.1399], ["Te", "4c", 0.25, 0.25, 0], ["Se", "4e", 0, 0.2876, 0.25], ["O", "8f", 0.034, 0.4342, 0.1629], ["O", "8f", 0.0982, 0.1114, 0.9473], ["O", "8f", 0.1175, 0.1405, 0.3], ["O", "8f", 0.1713, 0.4834, 0.4873], ["O", "8f", 0.2325, 0.2207, 0.1352]], "relaxed_in": "r²SCAN", "starting_structure": "a measured one from the Crystallography Open Database", "slab": {"atoms": 200, "thickness_A": 24.9, "surface_cell": {"a": 6.42, "b": 15.35, "gamma": 90.0}}}, "values": {"surface_energy_J_per_m2": 0.25, "ionisation_energy_eV": 6.45, "electron_affinity_eV": 1.99, "ionisation_energy_hse06_eV": 7.36, "electron_affinity_hse06_eV": 1.65, "gap_at_face_eV": 4.32, "filled_surface_states_above_valence_top_eV": 0.15, "tensile_surface_stress_averaged_over_directions_N_per_m": 0.0, "outer_atoms_move_out_from_slab_middle_A": {"K": -0.4}}, "ground_state": {"method": "r²SCAN", "program": "dft", "energy_above_hull_meV_per_atom": 0, "magnetic_order": "none"}, "notes_on_the_results": {"notes": ["Relaxing moves H atoms by up to 1.6 Å, so the values are of a face that has rearranged, and may no longer end as it was cut."]}, "run_times": {"this_property": ["The learned potential PET-OMat, first guess at the structure, which DFT may not use (40 atoms): 14 s on 4 vCPUs (Intel Xeon).", "The learned potential PET-OMat, screening and relaxations of candidate slabs, 4 runs: from 3.5 min (at most 128 atoms, 1 face) to 19 min (at most 128 atoms, 12 faces) on 16 vCPUs, summing to 37 min.", "r²SCAN relaxation in a fixed cell, 6 runs (6 k-points, cell with vacuum): from 63 s (120 atoms, 7 steps) to 6.2 min (200 atoms, 9 steps) on 16 vCPUs (Intel Xeon), summing to 17 min.", "r²SCAN single point, 12 runs: from 15 s (40 atoms, 40 k-points) to 2.9 min (200 atoms, 8 k-points, cell with vacuum) on 16 vCPUs (Intel Xeon), summing to 12 min.", "r²SCAN single point with band energies, 3 runs (8 k-points, cell with vacuum): from 1.9 min (120 atoms, bands at 17 k-points) to 7.1 min (200 atoms, bands at 14 k-points) on 16 vCPUs (Intel Xeon), summing to 14 min.", "r²SCAN single point with band energies, 2 runs (40 atoms, 15 k-points, bands at 1 k-point): 26 to 27 s each on 4 vCPUs (Intel Xeon).", "HSE06 single point with band energies (40 atoms, 15 k-points, bands at 1 k-point): 30 s on 16 vCPUs (Intel Xeon).", "HSE06 single point, 3 runs (2 k-points, cell with vacuum): from 82 s (80 atoms) to 2.6 min (120 atoms) on 16 vCPUs (Intel Xeon), summing to 6.0 min.", "Together these used 23 vCPU-hours.", "These runs were for 3 cuts of its faces together."]}}